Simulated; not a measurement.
{"step": "IrCl3* + Si* → IrCl2* + SiCl*", "covered_by": "Si*, 12 in the cell, or 7.6 a nm²", "face": "IrSi(011)", "about": "Part of a network of reactions for the thermal atomic layer deposition of IrSi on itself. The slab was cut from the crystal at rev-vdW-DF2's lattice (a = 5.556, b = 3.295, c = 6.265 Å), and is 7.4 Å thick, with its lowest 50% of atoms held and Si outermost. In rev-vdW-DF2 it had the lowest surface energy, by only 1 to 3%, of 38 endings of 9 low-index faces that aren't polar, each in its smallest cell, at chemical potentials midway between those of the film's equilibria with its two neighbouring solids. In rev-vdW-DF2's tests of this slab with Cl, CO and an adatom, a finer k-mesh than the energies' moved an energy of adsorption by up to 0.03 eV (1.6%), and more held layers by 0.07 eV (4.1%), where the percentages are of those energies' mean size.", "method": "Plane-wave PAW DFT in our DFT code. rev-vdW-DF2 made the structures and vibrations, from starts that learned potentials proposed, and r²SCAN+rVV10, optB88-vdW and RPBE are single points on those structures. optB88-vdW is close kin to rev-vdW-DF2, so their agreement shows little. RPBE has no dispersion, so it binds large fragments too weakly, to the slab and to each other. A star marks what is adsorbed. Energies are electronic, with no zero-point energy unless they say so. PET-MAD ran with D3 dispersion. The slab is Ir48Si48, with its lowest 48 atoms held, in a cell of 1.57 nm² by 25 Å, with a dipole correction. Its k-mesh is 2×2 shifted for structures and 2×2 shifted for energies, which are extrapolated from a Gaussian smearing of 0.2 eV. Each energy had a search for lower electronic states. rev-vdW-DF2's also tested for a magnet, and the other methods have spin only where it found one. In a bond or a structure the slab's atoms are marked (s) and the layer's (l), and z is from the slab's highest atom under the layer alone. Atoms count as bonded within 1.22 times the sum of their covalent radii plus 0.1 Å, and hollows of different stacking aren't told apart. Wavenumbers are with the slab held still, so by the reduced mass the stretch of a bond to one of its atoms is too low, by up to about half where that atom is much the lighter. The layer is held still too, so the stretch of a heavy atom's bond to one of its light atoms can be several times too low. The layer serves as the surface. Its atoms stay near their places in the lowest arrangement found in which all touch the slab, and none of the slab's moves by over about 1.8 Å. Each energy is taken against that layer alone. Whatever the equation names is added to the whole layer. Whether such a layer would form, or last at a process's temperature, isn't tested here. Each reactant and product is at its lowest found, in a cell of its own with the whole layer.", "the_layer_alone_in_rev-vdW-DF2": {"copies_by_their_bonds": {"Si to 2 Ir and 1 Si": 8, "Si to 2 Ir": 4}, "contacts_of_bonding_length_between_copies": {"Si–Si": 12}}, "search": "The learned potential PET-MAD began 18 scans and 40 guesses with the bonds half made, and refined the lowest. DFT tried 3 of its lowest paths, and a lower one may exist. Moves between sites are taken to be faster than the step.", "known_errors": ["Against 15 barriers of small molecules on Ru, Rh, Ir and NiAl, derived from measurements (three are those of functionals that match molecular beams, one of them RPBE), the mean absolute error was 0.41 eV (46% of the mean size) in rev-vdW-DF2, 0.50 (55%) in r²SCAN+rVV10, 0.35 (39%) in optB88-vdW and 0.16 (18%) in RPBE. On average rev-vdW-DF2 put the 7 from the gas 0.56 eV (77%) too low, the 5 splittings on the surface 0.29 eV (31%) too low and the 3 recombinations 0.28 eV (22%) too high. In rev-vdW-DF2, 29 differences between them of over 0.2 eV (0.87 on average) were 58% off, and 86% had the right sign. So rev-vdW-DF2 missed our pass mark (0.2 eV and 25%, with differences under 50% off and 85% right in sign). RPBE met it. Trends between faces are barely tested. No measured case had a halogen, a precursor or a large ligand, or was on Mo or a silicide.", "In all 26 whole reactions that were checked against tabulated enthalpies (of metal halides, carbonyls and RuO₄), all four methods put the way from the gaseous precursor to the film too far uphill, by a mean 1.6 to 1.9 eV a molecule (47% to 57% of the mean size). Their spread doesn't show this error, and how it's shared among the steps is unknown.", "That check is of clean faces. Among spectators only two values were checked, water's binding among O on Ru and CO's barrier to burning among O on Rh (with 0.44 of a layer, against the measured 0.5), and the mean absolute error was 0.18 eV (20% of the mean size) in rev-vdW-DF2, 0.33 (37%) in r²SCAN+rVV10, 0.18 (21%) in optB88-vdW and 0.27 (30%) in RPBE. These are too few for a pass.", "A lower arrangement may exist. A fragment that is no step's reactant has seldom had such a start.", "Of 161 random states and tops on covered faces, a search twice as long from another seed found one lower by over 0.1 eV for 29 (18%), by 1.12 eV at most, and only a higher one for 25. It found one for 1 of the 2 that had none.", "In 14 random cases with no spin in the narrower cells, VASP's r²SCAN+rVV10 gave the saddles' heights over their two ends within 0.008 eV of this program's on average (1.0% of their mean size), and 0.04 eV at worst."], "outcome": "The top is a saddle that was converged on DFT's forces, with a negative curvature along its mode. DFT relaxations from its two sides gave the structures before and after it. Those could stop at 0.05 eV/Å, so either may be a shelf and no true minimum.", "top_above_the_reactants_eV": {"covered": {"rev-vdW-DF2": 0.92, "r²SCAN+rVV10": 1.01, "optB88-vdW": 0.93, "RPBE": 0.7, "range": "0.31 eV, 35% of their mean size (0.09 eV without RPBE)"}}, "rise_of_the_top_from_the_clean_face_eV": {"rev-vdW-DF2": -0.75, "r²SCAN+rVV10": -1.06, "optB88-vdW": -0.79, "RPBE": -0.57, "range": "0.49 eV, 62% of their mean size (0.31 eV without RPBE)", "signs": "agree"}, "rates": {"about": "By transition-state theory, at kT/h over the highest in free energy of the top and the two sides, with no tunnelling, diffusion or count of equivalent paths. Where two fragments meet, a constant is per site, and is to be multiplied by both coverages. The adsorbate's atoms vibrate harmonically on a rigid slab, with imaginary modes and those under 50 cm⁻¹ raised to that, which understates the entropy of what is loosely bound. They leave out the layer's own vibrations and the entropy of its arrangements. The products apart have no energy here, so no rise to them is counted.", "°C": [200, 300, 400], "forward": {"rev-vdW-DF2_zero_point_change_to_the_top_eV": -0.01, "rev-vdW-DF2_prefactor_over_the_top_at_300_°C_per_s": "8.9e+12", "log10_rate_constant_per_s": {"rev-vdW-DF2": [3.3, 5.0, 6.2], "r²SCAN+rVV10": [2.3, 4.2, 5.5], "optB88-vdW": [3.2, 4.9, 6.1], "RPBE": [5.6, 6.9, 7.8], "range": [3.3, 2.7, 2.3], "range_without_RPBE": [1.0, 0.8, 0.7]}}}, "in_rev-vdW-DF2": {"apart": {"IrCl3*": "Ir to 2 Si; Cl to 1 Si (×2)", "Si*": "Si to 3 Si"}, "along_the_path": {"before": {"eV_against_the_top_on_the_structures_mesh": -0.25, "parting_Ir1–Cl2_Å": 2.32, "forming_Cl2–Si5_Å": 3.12, "bonded": "Ir to 2 Si; Cl to 1 Si; Si to 2 Ir and 3 Si"}, "top": {"eV_against_the_top_on_the_structures_mesh": 0.0, "parting_Ir1–Cl2_Å": 2.98, "forming_Cl2–Si5_Å": 2.19, "bonded": "Ir to 2 Si; Cl to 1 Si; Si to 1 Ir and 3 Si"}, "after": {"eV_against_the_top_on_the_structures_mesh": -0.77, "parting_Ir1–Cl2_Å": 4.75, "forming_Cl2–Si5_Å": 2.11, "bonded": "Ir to 2 Si; Cl to 1 Si; Si to 1 Ir and 3 Si"}}, "at_the_top": {"bonds_to_the_slab_Å": {"Ir1–Si(l)": [2.27, 2.29], "Cl3–Si(s)": [2.44], "Si5–Si(s)": [2.31], "Si5–Si(l)": [2.4, 2.54], "Si5–Ir(s)": [2.77]}, "own_bonds_Å": {"Ir1–Cl3": 2.36, "Ir1–Cl4": 2.31, "Cl2–Si5": 2.19}, "bader_charge_e": -1.54, "bader_charges_e": {"Ir1": -0.56, "Cl2": -0.65, "Cl3": -0.45, "Cl4": -0.47, "Si5": 0.59}, "work_function_eV": {"the_layer_alone": 4.72, "with_it": 5.37}, "wavenumbers_cm-1": "103i 25 50 76 106 113 133 146 157 180 242 259 320 326 382", "structure_Å": "Ir1 0.00 0.00 2.61; Cl2 2.66 -1.18 3.26; Cl3 -1.98 1.25 2.32; Cl4 -0.20 0.02 4.91; Si5 3.45 -2.21 1.50; Si(l) 1.02 1.19 0.96; Si(l) -0.74 -1.38 0.94; Si(s) -2.50 1.60 -0.04; Ir(s) 4.45 -0.96 -0.76; Si(s) 2.11 -1.41 -0.20; Si(l) 5.94 -2.09 1.02; Si(l) 3.21 -4.52 0.88"}}, "notes": ["The equation's Si* is a further atom on the whole layer, which is often bound more weakly than the layer's own, and its coverage isn't the layer's. Handing the same piece to the layer's own atoms is another step, the plain splitting."], "doubts": ["Some of these results are doubtful; see the notes after them."], "notes_on_the_results": {"doubts": ["In rev-vdW-DF2 1 of 5 starts of IrCl3* didn't stay as they were. The lowest of those became IrCl2* + Cl*, 0.02 eV above the given state, which may be short-lived.", "On PET-MAD 60 of 112 starts of IrCl3* broke up, so it may split as it lands. Its state is only the lowest that stayed whole.", "The top moves an atom of the slab or the layer by 0.86 Å, so it doesn't simply lie on the face as that was cut.", "The clean face's top moves an atom of the slab by 0.77 Å, so it doesn't simply lie on the face as that was cut."]}, "run_times": ["a search for a fragment's layers with the learned potential PET-MAD (132 atoms): 5,184 s on 16 vCPUs (AMD EPYC).", "anneals by molecular dynamics, and relaxations with a learned potential, and not DFT (108 atoms): 85 s on one shared H100.", "relaxations with a learned potential, and not DFT (108 atoms): 2 s on one shared H100.", "rev-vdW-DF2 relaxation of a slab in our DFT code, 5 runs (108 atoms): 117 to 164 s each on 16 vCPUs (AMD EPYC, Intel Xeon).", "rev-vdW-DF2 single point on a slab in our DFT code, with a search for lower electronic states, 4 runs (108 to 113 atoms): 108 to 373 s each on 16 vCPUs (AMD EPYC, Intel Xeon).", "a search for a fragment's poses with the learned potential PET-MAD (112 atoms): 1,517 s on 16 vCPUs (Intel Xeon).", "a search for a step's saddles with the learned potential PET-MAD (113 atoms): 3,144 s on 16 vCPUs (Intel Xeon).", "rev-vdW-DF2 search for a saddle and its ends in our DFT code, with the learned potential PET-MAD choosing the steps (113 atoms): 1,562 s on 16 vCPUs (AMD EPYC).", "r²SCAN+rVV10 single point on a slab in our DFT code, with a search for lower electronic states, 2 runs (108 to 113 atoms): 137 to 249 s each on 16 vCPUs (AMD EPYC, Intel Xeon).", "optB88-vdW single point on a slab in our DFT code, with a search for lower electronic states, 2 runs (108 to 113 atoms): 42 to 44 s each on 16 vCPUs (AMD EPYC).", "RPBE single point on a slab in our DFT code, with a search for lower electronic states, 2 runs (108 to 113 atoms): 39 to 56 s each on 16 vCPUs (AMD EPYC, Intel Xeon).", "rev-vdW-DF2 force constants of an adsorbate by finite differences in our DFT code (113 atoms): 881 s on 16 vCPUs (Intel Xeon)."]}